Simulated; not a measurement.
{"formula": "K2Cu2PdCl6", "space_group": "C2/m", "property": "band gap", "method": {"name": "HSE06, without phonons or spin–orbit coupling, but for the values that name the coupling", "program": "dft", "known_error": "We have no test on such crystals, and in our tests on nine compounds of Pd, Pt or Ir without moments, none an oxide, fluoride or chloride, HSE06 missed the measured gap by 0.3 eV on average, either way."}, "notes": ["Coordinates of k are in the reciprocal axes of the conventional cell.", "The remaining notes are on the crystal's structure and ground state.", "r²SCAN binds monovalent Cu in halides too weakly against divalent Cu and the metal, by 0.3 to 0.5 eV for each Cu atom in our tests against measurement. So it makes the real CuCl, CuBr and CuI unstable, and halides with less Cu too stable."], "values": {"band_gap_eV": 1.81, "gap_type": "indirect", "valence_top_at": "zone-boundary point k = (0, 0, 0.5)", "conduction_bottom_at": "zone-boundary point k = (0.5, 0.5, −0.5)", "least_direct_gap_eV": 1.9, "least_direct_gap_at": "zone-boundary point k = (0.5, 0.5, −0.5)", "band_gap_with_spin_orbit_eV": 1.8}, "structure": {"cell": {"a": 13.45, "b": 6.787, "c": 5.772, "beta": 100.42}, "sites": [["K", "4i", 0.2113, 0, 0.7031], ["Cu", "4i", 0.4736, 0, 0.2649], ["Pd", "2a", 0, 0, 0], ["Cl", "4i", 0.3086, 0, 0.2306], ["Cl", "8j", 0.0746, 0.2385, 0.2634]], "relaxed_in": "r²SCAN+rVV10", "starting_structure": "a calculated one from the Alexandria database"}, "ground_state": {"method": "r²SCAN+rVV10", "program": "dft", "energy_above_hull_meV_per_atom": 33, "band_gap_eV": 0.68, "magnetic_order": "none"}, "notes_on_the_results": {"notes": ["The gap with spin–orbit coupling is HSE06's, less the 0.01 eV that the coupling takes from the gap in r²SCAN on this structure."]}, "run_times": {"this_property": ["HSE06 single point with band energies (11 atoms, 60 k-points, bands at 4 k-points): 28 s on 16 vCPUs (Intel Xeon).", "r²SCAN single point, 2 runs (11 atoms): 12 s (48 k-points) and 27 s (189 k-points) on 4 vCPUs (Intel Xeon).", "r²SCAN single point with band energies (11 atoms, 96 k-points, bands at 159 k-points): 13 s on 16 vCPUs (Intel Xeon).", "r²SCAN single point with band energies (11 atoms, 96 k-points, bands at 39 k-points): 27 s on 4 vCPUs (Intel Xeon).", "r²SCAN+SOC single point with band energies (11 atoms, 60 k-points, with a search for the band edges over many further k-points): 49 s on 16 vCPUs (Intel Xeon).", "Together these used 28 vCPU-minutes.", "Of these, the runs added for a study of the band edges with spin–orbit coupling (methods run: r²SCAN, r²SCAN+SOC) used 21 vCPU-minutes.", "A calculation may also rest on runs that weren't added for it."]}}